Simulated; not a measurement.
{"what": "The passage of one Nb atom through monolayer 1H-WSe₂ with two neighbouring Se vacancies in the upper face.", "series": ["Metals through monolayer 1H-WSe₂ with two neighbouring Se vacancies in the upper face (the metal changes)", "Nb through openings in monolayer 1H-WSe₂ (the opening changes)"], "method": "Plane-wave PAW DFT in our DFT code, with a smooth cutoff about 450 eV, Gaussian smearing of 0.01 eV, a dipole correction and a search for lower electronic states at each minimum and top. Structures, and every value that names no other method, are from r²SCAN+rVV10 on Γ alone, at its own lattice constant. The values of HSE06+rVV10, rev-vdW-DF2, RPBE are single points at those structures, and not their own minima or saddles. HSE06's rVV10 has our DFT code's own fitted damping. RPBE has no dispersion. Each value under energies includes the change that r²SCAN+rVV10 gave on a Γ-centred 3×3 k-mesh. The periodic cell is neutral, with one guest, and the sheet free-standing, with no substrate, metal film or field. Energies are static, with no zero-point or thermal terms, and with collinear spin and no spin–orbit coupling.", "search": "The learned potential PET-MAD-S 1.6 proposed the structures: it dropped the atom on up to ten spots of each face (or of one, where they're alike) and put it at 16 random places in the sheet, all within 2.3 Å of the defect's middle, and relaxed 14 ways through, of which 1 had its minima relaxed in DFT. The minima and tops given here were then relaxed in r²SCAN+rVV10, with every atom free and the cell fixed, the tops by a climbing elastic band. The atom was also dropped into the widest channel, and straight over the potential's best landing, in r²SCAN+rVV10 itself. The path is the lowest over all those hops, which may be joined through copies by symmetry. Hops that looked far lower than the highest weren't climbed. No path was tried on which the atom stays behind in place of one of the sheet's, so a lower route may exist.", "lab_check": "The barriers are unchecked, as we found no measured one for a metal's passage through a known opening. Against related measurements, mostly on supported sheets or bulk crystals, r²SCAN+rVV10 missed two of our marks. Taking a top under the free atom's energy plus 0.3 eV as passable, it gave 4 of 5 reported outcomes (3 of them inferred with DFT's help), but not the only one that was blocked, Au at bilayer silica. For K on graphene it gave a binding 46% (0.46 eV) stronger, and a height just over 7% lower, than those on graphite, against marks of 25% and 7%. It met our marks on 6 bond lengths in graphene's holes (1.2% off on average; 4 are EXAFS fits of N-doped carbon powders) and on adatoms' sites and magnetism (5 of 6 right, but not Co's site).", "known_errors": "The search can miss a lower path or minimum. A second one, with other random starts and twice the effort, moved 5 of 58 random cases' barriers by over 0.1 eV: one down by 0.4 eV (53%), and four up by 8 to 14%. Another learned potential led DFT to a barrier over 0.1 eV lower in 2 of 27 (by 4 to 5%), and to such a deeper minimum in 1 of 28 (by 7% of its binding). Cells about twice as large moved 10 barriers by 0.05 eV on average (1.5% of their mean, but 45% of the smallest), and their binding energies by up to 7%, though the cases that depend most on the k-mesh weren't among them. In 4 cases VASP, on the same structures, differed by up to 0.02 eV in the barrier (at most 8%) and up to 0.13 eV in the binding energy (29% of that one).", "definitions": "A minimum counts if the guest has pulled none of the sheet's atoms from its place and lies within 3.1 Å of the defect's axis, or else only where no other was found. A landing is the lowest such one that an atom dropped from that side relaxed into, which can lie within the sheet, or at which the proposed paths stopped at over 2.2 Å from the middle on that side, if the way from there has the same top. A barrier is the path's top over that landing, so it leaves out the energy to get away again afterwards. The binding energy is the free atom's and the empty sheet's, less that of the deepest minimum that counts, which needn't lie on the path. A height is over the sheet's middle plane, as that lies about the atom. The solid metal is bcc Nb.", "doubts": ["Some of these results are doubtful; see the notes after them."], "empty_sheet": {"cell": "W27Se52", "unstrained_lattice_constant_A": 3.299, "faces_are_alike": false, "widest_straight_channel_radius_to_the_nuclei_A": 1.67, "cell_moment_muB": {"r²SCAN+rVV10": 0.0, "HSE06+rVV10": 0.0, "rev-vdW-DF2": 0.0, "RPBE": 0.0}, "highest_filled_and_lowest_empty_level_from_the_upper_vacuum_eV": {"r²SCAN+rVV10": [-5.39, -4.25], "HSE06+rVV10": [-5.62, -4.1]}, "about": "This is the lowest form that was found from starts near the plain cut. One whose atoms have hopped to other sites could be lower.", "largest_move_as_the_opening_relaxed_A": 0.35}, "free_atom_moment_muB": {"r²SCAN+rVV10": 5.0, "HSE06+rVV10": 5.0, "rev-vdW-DF2": 5.0, "RPBE": 5.0}, "outcome": "On the way from below the atom meets a trap, out of which it has to climb about 1.8 eV in r²SCAN+rVV10, more than the barrier from that side. A negative barrier means that those single points put the top's structure under the landing's, so that they show no barrier at that structure. In r²SCAN+rVV10 the opening holds the atom 4.2 eV more tightly than the perfect sheet does, so getting away costs more than passing.", "energies": {"barrier_from_above_eV": {"r²SCAN+rVV10": 3.89, "HSE06+rVV10": 4.01, "rev-vdW-DF2": 3.77, "RPBE": 3.69}, "barrier_from_below_eV": {"r²SCAN+rVV10": 0.04, "HSE06+rVV10": 0.05, "rev-vdW-DF2": -0.11, "RPBE": -0.01}, "binding_energy_eV": {"r²SCAN+rVV10": 5.95, "HSE06+rVV10": 6.11, "rev-vdW-DF2": 6.37, "RPBE": 5.31}, "top_over_the_free_atom_eV": {"r²SCAN+rVV10": -2.06, "HSE06+rVV10": -2.1, "rev-vdW-DF2": -2.6, "RPBE": -1.62}, "deepest_minimum_over_the_solid_metal_eV": {"r²SCAN+rVV10": 0.81}, "top_over_the_solid_metal_eV": {"r²SCAN+rVV10": 4.7}, "deepest_minimum_over_an_adatom_on_the_perfect_sheet_eV": {"r²SCAN+rVV10": -4.25, "HSE06+rVV10": -4.34, "rev-vdW-DF2": -4.39, "RPBE": -4.09}, "top_over_an_adatom_on_the_perfect_sheet_eV": {"r²SCAN+rVV10": -0.36, "HSE06+rVV10": -0.34, "rev-vdW-DF2": -0.62, "RPBE": -0.4}}, "agreement": {"barrier_from_above": "The 4 functionals span 0.32 eV (8% of r²SCAN+rVV10's value), and agree on the sign.", "binding_energy": "The 4 functionals span 1.06 eV (18% of r²SCAN+rVV10's value), and agree on the sign.", "top_over_the_free_atom": "The 4 functionals span 0.98 eV (48% of r²SCAN+rVV10's value), and agree on the sign."}, "rates": {"about": "log₁₀ of the passages a second of an atom at the upper landing, by Arrhenius's law with an assumed, and not calculated, attempt frequency of 10¹³ per second. It leaves out getting away on the far side, and the atom's leaving by easier ways.", "at_100_C": {"r²SCAN+rVV10": -39.5, "HSE06+rVV10": -41.2, "rev-vdW-DF2": -37.9, "RPBE": -36.8, "spread_in_decades": 4.3}, "at_400_C": {"r²SCAN+rVV10": -16.1, "HSE06+rVV10": -17.0, "rev-vdW-DF2": -15.2, "RPBE": -14.6, "spread_in_decades": 2.4}}, "landing_from_above": {"height_A": 1.91, "nearest_neighbours_A": {"W": [2.52, 2.62, 2.76], "Se": [2.75, 2.84]}, "guest_hirshfeld_moment_muB": 0.26, "guest_bader_charge_e": 0.83, "largest_move_of_a_sheet_atom_A": 0.11, "cell_moment_muB": {"r²SCAN+rVV10": 1.0, "HSE06+rVV10": 1.0, "rev-vdW-DF2": 1.0, "RPBE": 1.0}, "highest_filled_and_lowest_empty_level_from_the_upper_vacuum_eV": {"r²SCAN+rVV10": [-4.56, -4.1], "HSE06+rVV10": [-4.76, -3.96]}}, "landing_from_below": {"height_A": -2.61, "nearest_neighbours_A": {"Se": [2.41, 2.49, 2.49], "W": [2.61]}, "guest_hirshfeld_moment_muB": 1.5, "guest_bader_charge_e": 1.05, "sheet_bonds_opened": ["Se–W from 2.51 to 3.25 Å"], "largest_move_of_a_sheet_atom_A": 0.62, "cell_moment_muB": {"r²SCAN+rVV10": 3.0, "HSE06+rVV10": 3.0, "rev-vdW-DF2": 3.0, "RPBE": 3.0}, "highest_filled_and_lowest_empty_level_from_the_upper_vacuum_eV": {"r²SCAN+rVV10": [-4.99, -4.6], "HSE06+rVV10": [-5.22, -4.48]}}, "top_of_the_path": {"height_A": -2.5, "nearest_neighbours_A": {"Se": [2.4, 2.47, 2.48], "W": [2.56]}, "guest_hirshfeld_moment_muB": 0.76, "guest_bader_charge_e": 1.12, "sheet_bonds_opened": ["Se–W from 2.51 to 3.40 Å"], "largest_move_of_a_sheet_atom_A": 0.68, "cell_moment_muB": {"r²SCAN+rVV10": 1.0, "HSE06+rVV10": 3.0, "rev-vdW-DF2": 1.0, "RPBE": 1.0}, "about_the_moments": "On the finer k-mesh r²SCAN+rVV10 gives the cell 3.0 μB, so these moments, and the splitting of any levels, come partly from the coarser one.", "highest_filled_and_lowest_empty_level_from_the_upper_vacuum_eV": {"r²SCAN+rVV10": [-4.95, -4.68], "HSE06+rVV10": [-5.28, -4.62]}, "energy_of_bending_the_sheet_alone_eV": 2.93}, "path": {"about": "From above to below, in r²SCAN+rVV10, without the finer mesh. Energies count from the landing from above, and the images' include the smearing's entropy.", "steps": [{"minimum_eV": 0.0, "height_A": 1.91, "nearest_neighbours_A": {"W": [2.52, 2.62, 2.76], "Se": [2.75, 2.84]}}, {"hop": "climbed", "top_eV": 2.35, "images_height_A": [1.91, 1.49, 1.15, 0.83, 0.49, 0.33, -0.09, -0.16, -0.26], "images_eV": [0.0, 0.81, 1.2, 1.72, 1.85, 2.35, 1.82, 0.89, 0.58], "images_cell_moment_muB": [1.0, 1.0, 1.0, 1.0, 1.0, 1.0, 1.0, 1.0, 1.0]}, {"minimum_eV": 0.58, "height_A": -0.26, "nearest_neighbours_A": {"W": [2.47, 3.11, 3.22, 3.23, 3.24, 3.27, 3.36], "Se": [2.54, 2.56, 2.56, 2.63]}}, {"hop": "climbed", "top_eV": 3.88, "images_height_A": [-0.26, -0.6, -0.95, -1.86, -2.5, -2.61], "images_eV": [0.58, 1.65, 2.06, 3.15, 3.88, 3.85], "images_cell_moment_muB": [1.0, 1.0, 1.0, 1.0, 1.0, 3.0]}, {"minimum_eV": 3.85, "height_A": -2.61, "nearest_neighbours_A": {"Se": [2.41, 2.49, 2.49], "W": [2.61]}}], "crosses_this_far_from_the_axis_A": 1.1}, "structures": {"about": "Cartesian positions in Å, from r²SCAN+rVV10, of the guest and of 24 of the sheet's atoms about its way.", "cell": [[14.846, 8.572, 0.0], [-14.846, 8.572, 0.0], [0.0, 0.0, 17.0]], "empty": ["W 2.30 -0.55 -0.15", "Se 3.95 -1.41 1.60", "Se 4.11 -1.41 -1.70", "Se -3.97 1.44 1.63", "Se -4.11 1.45 -1.69", "W -0.72 -0.41 -0.25", "Se 0.80 -1.45 -1.93", "W -2.35 2.32 -0.11", "Se -0.86 1.42 -1.93", "Se -2.41 4.18 1.62", "Se -2.49 4.28 -1.70", "W 0.68 2.27 -0.15", "Se 2.18 1.26 1.59", "Se 2.45 1.41 -1.73", "Se 0.75 4.13 1.60", "Se 0.83 4.26 -1.70", "W -2.40 -3.26 -0.02", "Se -0.74 -4.16 1.63", "Se -0.80 -4.28 -1.69", "W 0.84 -3.19 -0.11", "Se 2.41 -4.18 1.62", "W -4.03 -0.44 -0.02", "Se -2.20 -1.27 1.57", "Se -2.45 -1.41 -1.76"], "landing_from_above": ["Nb -0.63 1.11 1.66", "W 2.30 -0.59 -0.14", "Se 3.95 -1.44 1.62", "Se 4.12 -1.42 -1.68", "Se -3.95 1.42 1.65", "Se -4.13 1.42 -1.69", "W -0.72 -0.41 -0.35", "Se 0.87 -1.48 -1.98", "W -2.35 2.34 -0.12", "Se -0.84 1.47 -1.99", "Se -2.41 4.21 1.61", "Se -2.49 4.33 -1.71", "W 0.74 2.32 -0.22", "Se 2.12 1.21 1.65", "Se 2.50 1.36 -1.74", "Se 0.73 4.15 1.58", "Se 0.82 4.36 -1.75", "W -2.39 -3.26 -0.04", "Se -0.71 -4.15 1.60", "Se -0.82 -4.29 -1.71", "W 0.88 -3.24 -0.16", "Se 2.42 -4.19 1.61", "W -4.05 -0.46 -0.03", "Se -2.20 -1.25 1.58", "Se -2.53 -1.46 -1.81"], "landing_from_below": ["Nb -1.00 -0.57 -3.02", "W 2.34 -0.55 -0.18", "Se 3.94 -1.41 1.62", "Se 4.19 -1.40 -1.68", "Se -3.94 1.41 1.56", "Se -4.16 1.47 -1.75", "W -0.46 -0.26 -0.49", "Se 1.09 -1.59 -2.12", "W -2.38 2.36 -0.20", "Se -0.83 1.74 -2.13", "Se -2.42 4.15 1.60", "Se -2.52 4.36 -1.71", "W 0.70 2.30 -0.18", "Se 2.16 1.25 1.58", "Se 2.51 1.45 -1.73", "Se 0.75 4.12 1.62", "Se 0.88 4.33 -1.68", "W -2.43 -3.34 -0.13", "Se -0.74 -4.12 1.56", "Se -0.81 -4.34 -1.75", "W 0.86 -3.24 -0.20", "Se 2.39 -4.17 1.60", "W -4.11 -0.43 -0.13", "Se -2.08 -1.20 1.21", "Se -2.91 -1.68 -2.07"], "top_of_the_path": ["Nb -1.01 -0.55 -2.91", "W 2.36 -0.57 -0.18", "Se 3.94 -1.42 1.62", "Se 4.20 -1.41 -1.69", "Se -3.93 1.41 1.54", "Se -4.17 1.48 -1.76", "W -0.39 -0.21 -0.45", "Se 1.08 -1.60 -2.11", "W -2.38 2.38 -0.21", "Se -0.82 1.79 -2.14", "Se -2.42 4.15 1.60", "Se -2.53 4.38 -1.71", "W 0.69 2.33 -0.18", "Se 2.14 1.24 1.57", "Se 2.51 1.45 -1.73", "Se 0.74 4.13 1.63", "Se 0.89 4.36 -1.68", "W -2.44 -3.35 -0.14", "Se -0.75 -4.12 1.56", "Se -0.81 -4.36 -1.75", "W 0.87 -3.25 -0.20", "Se 2.39 -4.17 1.61", "W -4.11 -0.44 -0.15", "Se -2.07 -1.20 1.18", "Se -2.94 -1.73 -2.11"]}, "notes_on_the_results": {"doubts": ["The top is a crossing of two electronic states, and not a smooth saddle. Other functionals would put that crossing elsewhere, so their single points there are probably too low."]}, "run_times": ["relaxation with r²SCAN+rVV10 in our DFT code (3 atoms): 8 s on 8 vCPUs (AMD EPYC).", "starting structures, relaxed by the learned potential PET-MAD-S 1.6 (79 atoms): 58 s on 4 vCPUs (AMD EPYC).", "r²SCAN+rVV10 relaxations in our DFT code, with searches for lower electronic states, 25 runs (79 to 80 atoms): 139 to 1,232 s each on 16 vCPUs (AMD EPYC, Intel Xeon).", "a search for resting places and paths, by the learned potential PET-MAD-S 1.6 (80 atoms): 1,312 s on 8 vCPUs (AMD EPYC).", "r²SCAN+rVV10 climbing elastic band in our DFT code, with a search for lower electronic states at its top, 2 runs (80 atoms): 2,072 to 2,261 s each on 16 vCPUs (AMD EPYC).", "single points in our DFT code, with searches for lower electronic states, by r²SCAN+rVV10, rev-vdW-DF2, RPBE, 5 runs (1 to 80 atoms): 61 to 1,220 s each on 16 vCPUs (AMD EPYC).", "HSE06+rVV10 single point in our DFT code, started from r²SCAN+rVV10's, with searches for lower electronic states, 3 runs (80 atoms): 43 to 67 s each on one H100.", "single points in our DFT code, with searches for lower electronic states, by r²SCAN+rVV10 (79 atoms): 278 s on 16 vCPUs (AMD EPYC).", "HSE06+rVV10 single point in our DFT code, started from r²SCAN+rVV10's, with searches for lower electronic states, 2 runs (1 to 79 atoms): 25 to 45 s each on one H200.", "r²SCAN+rVV10 relaxation of the solid metal in our DFT code (1 atoms): 9 s on 8 vCPUs (AMD EPYC)."]}